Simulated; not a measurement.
{"formula": "K2CN4O5", "space_group": "P2_1/c", "property": "effective masses", "method": {"name": "r²SCAN without spin–orbit coupling or phonons, as the bare bands' conductivity masses, averaged over each edge's carriers at 300 K", "program": "The DFT code and BoltzTraP2 26.3.1"}, "notes": ["A carrier's mass is the harmonic mean over directions.", "The distance to the next band is the least at one k-point, among the states within 0.1 eV of the edge.", "A density-of-states mass gives the effective density of states at 300 K, and can lie under the conductivity mass where a band isn't parabolic.", "Values are capped at 50 mₑ. A heavier mass is only rough, and the interpolation's noise can make it far too light.", "Coordinates of k are in the reciprocal axes of the conventional cell.", "The remaining notes are on the crystal's structure and ground state.", "The gap in r²SCAN is typically 20 to 30% too narrow, by our tests."], "caution": "Some of these results are doubtful; see the notes after them.", "structure": {"cell": {"a": 6.821, "b": 7.35, "c": 14.076, "beta": 110.03}, "sites": [["K", "4e", 0.1347, 0.0304, 0.2223], ["K", "4e", 0.3432, 0.2435, 0.4848], ["C", "4e", 0.2304, 0.6084, 0.1349], ["N", "4e", 0.1626, 0.7044, 0.9683], ["N", "4e", 0.2825, 0.6123, 0.0478], ["N", "4e", 0.3941, 0.0192, 0.793], ["N", "4e", 0.4127, 0.5603, 0.2131], ["O", "4e", 0.006, 0.7054, 0.4651], ["O", "4e", 0.0633, 0.6483, 0.145], ["O", "4e", 0.2223, 0.7022, 0.893], ["O", "4e", 0.2366, 0.108, 0.7918], ["O", "4e", 0.4491, 0.5134, 0.6272]], "relaxed_in": "r²SCAN", "starting_structure": "a calculated one from the Materials Cloud three-dimensional crystals database, as copied in the data set Massive Atomic Diversity"}, "values": {"electron_mass_mₑ": 5.8, "electron_masses_by_direction_mₑ": {"at 22° from [101]": 3.6, "along b": 5.6, "at 18° from [10−1]": 17}, "electron_density_of_states_mass_mₑ": 5.3, "effective_density_of_conduction_states_at_300_K_per_cm3": 3.1e+20, "conduction_bottom_at": "zone-boundary point k = (0.5, 0, 0)", "distance_to_the_next_conduction_band_eV": 0.0, "hole_mass_mₑ": 43, "hole_masses_by_direction_mₑ": {"at 22° from [101]": 21, "along b": "over 50", "at 18° from [10−1]": "over 50"}, "hole_density_of_states_mass_mₑ": 20, "effective_density_of_valence_states_at_300_K_per_cm3": 2.2e+21, "valence_top_at": "Γ", "distance_to_the_next_valence_band_eV": 0.0}, "ground_state": {"method": "r²SCAN", "program": "dft", "energy_above_hull_meV_per_atom": 390, "magnetic_order": "none"}, "notes_on_the_results": {"notes": ["Holes, whose edge lies at Γ: 21.1 mₑ at 22° from [101], 77 along b and 98 at 18° from [10−1], with a harmonic mean of 42.6. Their density-of-states mass, with all bands and valleys, is 19.8 mₑ. At the edge's own wavevector, the next band lies 0.07 eV lower. Among the states within 0.1 eV of the edge, that vertical distance falls to zero."], "on_the_method": {"known_error": "We have no test on bands as narrow as its electrons' and holes', whose masses depend strongly on the functional, and whose real carriers often hop as small polarons."}}, "run_times": {"this_property": ["r²SCAN single point with band energies, 5 runs (48 atoms, 18 k-points): from 22 s (bands at 30 k-points) to 1.8 min (bands at 320 k-points) on 16 vCPUs (Intel Xeon), summing to 6.4 min.", "BoltzTraP2, band interpolation and Boltzmann transport (48 atoms, 16 bands, 282 irreducible k-points): 5 s on 4 vCPUs (AMD EPYC).", "Together these used 1.7 vCPU-hours."]}}